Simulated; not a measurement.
{"formula": "MoO3", "space_group": "R3c", "property": "surface energy and band edges", "of": {"face": "(1 0 -1 4)", "terminations": ["half a plane of O, with O at 0.39 Å and Mo at 1.28 Å beneath it as cut", "half a plane of O, with O at 1.16 Å and Mo at 1.43 Å beneath it as cut"]}, "method": {"name": "r²SCAN on a slab", "program": "dft"}, "notes": ["The cut leaves half of one plane on each side, and a face that ends in a whole plane can have very different values.", "The cut breaks 10.1 Mo–O (1.75 to 2.14 Å) bonds per nm², for the two new faces together.", "The slab's two sides differ, so its energy and stress are their means, and any pair of numbers is in the order of the terminations.", "The slab is bare and stoichiometric. A learned potential (PET-OMat) chose its cut.", "The remaining notes are on the crystal's structure and ground state.", "The gap in r²SCAN is typically 20 to 30% too narrow, by our tests."], "caution": "Some of these results are doubtful; see the notes after them.", "structure": {"cell": {"a": 5.266, "c": 13.459}, "sites": [["Mo", "6a", 0, 0, 0], ["O", "18b", 0.0002, 0.4286, 0.2747]], "relaxed_in": "r²SCAN", "starting_structure": "a calculated one from the Alexandria database", "slab": {"atoms": 96, "thickness_A": 16.2, "surface_cell": {"a": 9.21, "b": 9.21, "gamma": 110.2}}}, "values": {"mean_surface_energy_J_per_m2": null, "ionisation_energy_eV": null, "electron_affinity_eV": null}, "ground_state": {"method": "r²SCAN", "program": "dft", "energy_above_hull_meV_per_atom": 14, "magnetic_order": "none"}, "notes_on_the_results": {"notes": ["As cut, the slab has an electric field inside, from a polar cut or from charge that passes between its sides, and it wasn't relaxed. Another termination of this face needn't have one. Such a field tilts a slab's levels, and makes its energy depend on its thickness. So its figures are unreliable, and none is given as a value.", "The remaining notes are on the crystal's structure and ground state.", "The crystal's relaxation began in space group Cc with 8 atoms in the primitive cell, and ended within 0.03 Å of the higher symmetry of space group R3c.", "The crystal lies 14 meV per atom above another structure of this formula, one from the Materials Project in space group P2_1/c."], "on_the_method": {"known_error": "None applies, since it gives no value."}}, "run_times": {"this_property": ["The learned potential PET-OMat, first guess at the structure, which DFT may not use (8 atoms): 9 s on 4 vCPUs (Intel Xeon).", "The learned potential PET-OMat, screening and relaxations of candidate slabs, 5 runs (at most 128 atoms): from 1.8 min (1 face) to 10 min (12 faces) on 16 vCPUs, summing to 22 min.", "r²SCAN single point, 19 runs: from 20 s (48 atoms, 12 k-points, cell with vacuum) to 4.9 min (80 atoms, 60 k-points, cell with vacuum) on 16 vCPUs (AMD EPYC), summing to 31 min.", "r²SCAN single point, 10 runs: from 11 s (8 atoms, 132 k-points) to 43 s (32 atoms, 12 k-points, cell with vacuum) on 4 vCPUs (AMD EPYC), summing to 3.8 min.", "r²SCAN relaxation in a fixed cell, 4 runs (9 k-points, cell with vacuum): from 18 s (32 atoms, 8 steps) to 47 s (48 atoms, 8 steps) on 16 vCPUs, summing to 2.1 min.", "r²SCAN single point with band energies, 2 runs (48 atoms, 12 k-points, bands at 29 k-points, cell with vacuum): 48 to 56 s each on 16 vCPUs (AMD EPYC).", "r²SCAN single point with band energies, 2 runs (8 atoms, bands at 1 k-point): 6 s (4×4×4 k-mesh) and 7 s (100 k-points) on 4 vCPUs (AMD EPYC).", "HSE06 single point with band energies (8 atoms, 100 k-points, bands at 8 k-points): 22 s on 16 vCPUs (AMD EPYC).", "HSE06 single point, 2 runs (32 atoms, 6 k-points, cell with vacuum): 37 to 39 s each on 16 vCPUs (AMD EPYC).", "Together these used 16 vCPU-hours.", "These runs were for 8 cuts of its faces together."]}}